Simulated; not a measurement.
{"formula": "AcBr3", "space_group": "P6_3/m", "property": "band gap under pressure", "method": {"name": "r²SCAN+rVV10, from cells of slightly less and more volume with the shape and atoms relaxed, at 0 K", "program": "dft", "known_error": "In our tests of r²SCAN on nine mostly stiff crystals without moments, the gap's dE/d ln V was on average 1.0 eV from the measured one and its dE/dP 7 meV per GPa, though a soft crystal's error per GPa can be many times that."}, "notes": ["The slopes leave out spin–orbit coupling, which can change them.", "The remaining notes are on the crystal's structure and ground state.", "The gap of a halide in r²SCAN+rVV10 is typically 25 to 35% too narrow, by our tests.", "With spin–orbit coupling a gap in r²SCAN+rVV10 is usually too narrow, so it needn't be nearer the real one than the gap without."], "caution": "Some of these results are doubtful; see the notes after them.", "values": {"gap_slope_with_pressure_meV_per_GPa": -33.0, "gap_slope_with_log_volume_eV": 0.95, "least_direct_gap_slope_with_log_volume_eV": 0.95, "hydrostatic_bulk_modulus_GPa": 28.6}, "structure": {"cell": {"a": 8.08, "c": 4.707}, "sites": [["Ac", "2c", "1/3", "2/3", 0.25], ["Br", "6h", 0.3826, 0.0857, 0.25]], "relaxed_in": "r²SCAN+rVV10", "starting_structure": "a measured one from the Crystallography Open Database"}, "ground_state": {"method": "r²SCAN+rVV10", "program": "dft", "energy_above_hull_meV_per_atom": 0, "band_gap_eV": 4.54, "band_gap_with_spin_orbit_eV": 4.34, "magnetic_order": "none"}, "notes_on_the_results": {"notes": ["With 2% less and more volume (steps of 0.02 in ln V), and the shape and atoms relaxed, the pressure changes by +0.60 and −0.54 GPa, which is a bulk modulus of 28.6 GPa. Each 1% of volume changes a by 0.46% and c by 0.08%.", "The r²SCAN+rVV10 gap changes by −20 meV when squeezed and by +17 meV when stretched, so dE/d ln V is 0.95 eV and dE/dP is −33.0 meV per GPa.", "The gap stays direct, so the least direct gap has nearly the same slope.", "A slope of under 1 eV in the volume is within the method's error, so even its sign is unsure.", "The remaining notes are on the crystal's structure and ground state.", "Only estimates put some other structures of this formula higher, so one may still be lower. They rest partly on a stored DFT result in the DFT code's r²SCAN+D4, shifted by a fit to the scale of the DFT code's r²SCAN+rVV10, and partly on a structure that a learned potential relaxed, and DFT didn't."]}, "run_times": {"this_property": ["r²SCAN+rVV10 relaxation in a fixed cell, 5 runs (8 atoms, 200 k-points): from 16 s (1 step) to 29 s (3 steps) on 16 vCPUs (AMD EPYC), summing to 1.8 min.", "r²SCAN+rVV10 single point with band energies, 3 runs (8 atoms, 45 k-points, bands at 28 k-points): 20 to 22 s each on 4 vCPUs (AMD EPYC), summing to 62 s.", "Together these used 33 vCPU-minutes."]}}